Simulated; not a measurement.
{"formula": "ZnTe", "space_group": "F-43m", "property": "point defect", "of": {"defect": "Hf on Zn's site"}, "method": {"name": "DD-RSH-CAM supercell at one k-point, with the atoms relaxed from where r²SCAN+rVV10 left them after a search in PBEsol, and corrected for its size, with r²SCAN+rVV10's changes of energy in a larger supercell of 128 atoms", "program": "VASP 6.6.1, with our DFT code for the band gap and the permittivities, and pydefect 0.10.1 for the correction", "known_error": "Only four levels of V to Ni in semiconductors were checked, which were 0.5 eV from measured ones on average and up to 1.2; those tests had no larger supercell, no relaxation in the hybrid and no 4d or 5d guest. This method failed a later check on impurities of many sorts, though it would have passed without the cases in Ge. It missed 6 of 24 measured levels, and we allowed at most a fifth. With each missed one put at a band edge, it was off by 19% of the gap on average, and a guess of mid-gap by 28%. That leaves out 82 more, which it hadn't settled or hadn't been run for. Of the 17 in hosts other than Ge it missed 3, and was off by 14%, against that guess's 25%."}, "notes": ["Charges from +2 to −4 were calculated, in a supercell of 54 atoms whose images lie 12.9 Å apart. There, at one mean-value k-point, away from Γ, VASP relaxed 31 defect structures with PBEsol, and then, with r²SCAN+rVV10, the best at each charge that the defect held. A relaxation stops, often at its first step in the second functional, once it is predicted to gain under 4 meV more in the first or 8 meV in the second, and that gain is counted. One that runs out of steps may have up to 50 meV left. The size correction (after Kumagai and Oba) uses a static permittivity of 10.3.", "Each charge's spin was chosen at a k-point that splits degenerate levels, and in PBEsol unless another came close there, so a higher one may be the true one. Only the nearest neighbours are listed, so longer bonds may be left out.", "Spin–orbit coupling is left out, though it is strong in the 5d shell of Hf, so any level or spin that involves that shell is less sure.", "The remaining notes are on the crystal's structure and ground state.", "The gap in r²SCAN+rVV10 is typically 20 to 30% too narrow, by our tests.", "With spin–orbit coupling a gap in r²SCAN+rVV10 is usually too narrow, so it needn't be nearer the real one than the gap without."], "caution": "Some of these results are doubtful; see the notes after them.", "structure": {"cell": {"a": 6.082}, "sites": [["Zn", "4a", 0, 0, 0], ["Te", "4c", 0.25, 0.25, 0.25]], "relaxed_in": "r²SCAN+rVV10", "starting_structure": "a measured one from the Crystallography Open Database"}, "values": {"host_band_gap_eV": 2.8, "stable_charges": [2, 1, 0, -1, -2], "transition_levels": [{"charges": "+2/+1", "above_valence_band_eV": 1.15, "below_conduction_band_eV": 1.65}, {"charges": "+1/0", "above_valence_band_eV": 1.86, "below_conduction_band_eV": 0.95}, {"charges": "0/-1", "above_valence_band_eV": 2.5, "below_conduction_band_eV": 0.3}, {"charges": "-1/-2", "above_valence_band_eV": 2.73, "below_conduction_band_eV": 0.07}], "capture_of_a_carrier": {"charge_before": 2, "captures": "electron", "zero_phonon_line_eV": 1.65, "relaxation_energy_eV": 0.16, "mean_phonon_energy_meV": 20, "huang_rhys_factor": 8.1, "classical_barrier_to_nonradiative_capture_eV": 3.38, "emission_peak_if_radiative_eV": 1.49, "emission_width_at_300_K_eV": 0.22}}, "ground_state": {"method": "r²SCAN+rVV10", "program": "our DFT code", "energy_above_hull_meV_per_atom": 0, "magnetic_order": "none"}, "notes_on_the_results": {"notes": ["VASP then relaxed the perfect cell and seven of the defect's structures in DD-RSH-CAM, on the same lattice but without dispersion forces. The perfect cell's atoms hardly moved. The valence-band top is the perfect cell's highest level, moved by r²SCAN's step from its k-point to the true top, and the gap of 2.8 eV is DD-RSH-CAM's by our DFT code. These values leave out spin–orbit coupling, which narrows the ground state's gap by 0.28 eV. DD-RSH-CAM's share of exact exchange falls from 100% at short range to 13% at long range, which is the inverse of the crystal's electronic permittivity, and is half way between at 0.4 Å.", "With r²SCAN+rVV10, VASP also relaxed the states that are stable or nearly so in a larger supercell, of 128 atoms whose images lie 17.2 Å apart, and corrected them likewise. That changed their energies by 0.00 eV at +2, +0.01 eV at +1, −0.01 eV at 0, +0.06 eV at −1, +0.21 eV at −2 and +0.27 eV at −3. DD-RSH-CAM wasn't run in that cell, and its energies at those charges are given the same changes. A still larger cell might move a level by up to as much again, either way.", "As the Fermi level rises through the gap, the defect's charge goes from +2 to +1, then 0, then −1, then −2. (+2/+1) lies 1.15 eV above the valence-band top and 1.65 eV below the conduction-band bottom. (+1/0) lies 1.86 eV above the valence-band top and 0.95 eV below the conduction-band bottom. (0/−1) lies 2.50 eV above the valence-band top and 0.30 eV below the conduction-band bottom. (−1/−2) lies 2.73 eV above the valence-band top and 0.07 eV below the conduction-band bottom.", "Counting from the valence-band top, the study from r²SCAN+rVV10's energies, in HSE06's gap of 2.3 eV, has (+2/+1) at 0.98 eV; (+1/0) at 1.57 eV; (0/−1) at 2.07 eV; (−1/−2) at 2.14 eV. That puts (+2/+1) 1.34 eV, (+1/0) 0.75 eV, (0/−1) 0.25 eV and (−1/−2) 0.18 eV below HSE06's conduction-band bottom.", "At a charge of +2, it has 4 Te at 2.72 Å, where Zn had 4 Te at 2.63 Å. At a charge of +1, with one unpaired electron and 82% of the atoms' spin on one Hf, it has 4 Te at 2.75 Å, where Zn had 4 Te at 2.63 Å. At a charge of 0, with two unpaired electrons and 81% of the atoms' spin on one Hf, it has 4 Te at 2.76 Å, where Zn had 4 Te at 2.63 Å. At a charge of −1, with one unpaired electron and 80% of the atoms' spin on one Hf, it has 1 Zn at 2.68 Å and 4 Te at 2.73 to 2.83 Å, where Zn had 4 Te at 2.63 Å, and lies 0.3 Å off the site, and one Zn atom has moved 1.9 Å towards the defect's site. At a charge of −2, it has 4 Te at 2.66 to 2.90 Å and 2 Zn at 2.70 Å, where Zn had 4 Te at 2.63 Å, and lies 0.7 Å off the site, and 2 Zn atoms have moved 1.6 to 1.7 Å towards the defect's site.", "At a charge of −4 it can rearrange, but the best such structure that was found misses being stable by 0.28 eV where it comes nearest: it has 4 Te at 2.65 to 2.93 Å and 3 Zn at 2.66 Å, where Zn had 4 Te at 2.63 Å, and lies 0.7 Å off the site, and 3 Zn atoms have moved 1.7 Å towards the defect's site.", "The defect's own relaxation in DD-RSH-CAM gained 0.02 eV at +2, 0.02 eV at +1, 0.02 eV at 0, 0.04 eV at −1, 0.06 eV at −2, 0.09 eV at −3 and 0.07 eV at −4.", "At a charge of +2 the defect can capture an electron from the conduction-band bottom, which frees 1.65 eV. The atoms then move, by 2.0 amu^½ Å in mass-weighted distance, and give 0.16 eV to phonons, so the emission peaks at 1.49 eV. Of that relaxation, 0.04 eV is the correction for the cell's size, mostly for the ions' polarisation beyond it. The motion and its forces are only those within the cell. By the forces that set off that motion, the phonons' mean energy is 20 meV, and so the Huang–Rhys factor is 8.1. That makes the band 0.14 eV wide at half its height in the cold, and 0.22 eV at 300 K. The two states' parabolas cross 3.4 eV up, which is the classical barrier to capture without light. Any error in DD-RSH-CAM's gap passes into these energies. Stiff modes rule the phonons' mean energy, so the Huang–Rhys factor is a lower bound. This isn't the light of a transition within Hf's own d or f shells, which wasn't calculated. This hybrid's light wasn't checked against measurement.", "Where Hf has a partly filled d or f shell, its levels are less sure, since its starting structures and spins come from semilocal functionals, and a hybrid too can misplace such a shell. That near the conduction-band bottom, and at so high a charge, (−1/−2) may not lie in the gap at all, given the error of the correction for the cell's size.", "In r²SCAN another spin lay about as low at a charge of 0. The hybrid may not have been run with that spin, so such a charge may be more stable than it seems here.", "The charge −1 is stable by only 0.11 eV, which is within this method's error, so it may not be stable at all.", "The functionals r²SCAN+rVV10, HSE06 and DD-RSH-CAM agree that this defect can turn positive (a donor level) or negative (an acceptor level), but not on its charges: in r²SCAN+rVV10 and DD-RSH-CAM it is stable at a charge of +2, +1, 0, −1 and −2; in HSE06 at +2, +1, 0 and −1. A level counts here however deep it is, and needn't dope the crystal. Of the levels that can be compared, (+1/0) differs most: r²SCAN+rVV10, HSE06 and DD-RSH-CAM put it 68%, 73% and 66% of the way up their gaps, and differ by 7% of the gap. These results aren't independent: each hybrid starts from r²SCAN+rVV10's structures and spins and tries no other charge, and r²SCAN+rVV10 takes HSE06's band edges.", "Across a series of dopants on Zn's site in this crystal, r²SCAN+rVV10 and HSE06 agree on the trend of the levels that both give as values. Among 5 dopants, 13 pairs of those levels have the same charges and lie at least 5% of the gap apart in some functional, and both put 13 of these pairs in the same order. That leaves out any level that one of them doesn't settle, on which they may agree less. On whether a dopant can turn positive, negative, both or neither anywhere in the gap, they agree for 4 of the 5 whose stable charges both give. DD-RSH-CAM has too few of those levels to be compared."]}, "run_times": {"this_property": ["Our DFT code, r²SCAN DFPT permittivity and Born charges with their ground state (2 atoms, 7×7×7 k-mesh, further k-points of its own for the field's response): 11 s on 4 vCPUs (AMD EPYC).", "Our DFT code, RPA@r²SCAN dielectric matrix at one q-point with its ground state (2 atoms, 2×2×2 k-mesh, 505 empty bands, 150 eV screening cutoff): 3 s on 4 vCPUs (AMD EPYC).", "Our DFT code, DD-RSH-CAM single point (2 atoms, 6×6×6 k-mesh): 6 s on 16 vCPUs (AMD EPYC).", "Our DFT code, DD-RSH-CAM's screened stand-in single point with band energies (2 atoms, 6×6×6 k-mesh, bands at 3 k-points): 15 s on 16 vCPUs (AMD EPYC).", "Our DFT code, r²SCAN single point, 2 runs (2 atoms): 4 s (6×6×6 k-mesh) and 5 s (9×9×9 k-mesh) on 4 vCPUs (AMD EPYC).", "Our DFT code, r²SCAN single point with band energies, 3 runs (2 atoms): from 3 s (6×6×6 k-mesh, bands at 9 k-points) to 4 s (6×6×6 k-mesh, bands at 45 k-points) on 4 vCPUs (AMD EPYC), summing to 10 s.", "Our DFT code, HSE06 single point with band energies (2 atoms, 6×6×6 k-mesh, bands at 3 k-points): 14 s on 16 vCPUs (AMD EPYC).", "Our DFT code, r²SCAN DFPT Γ-point phonons, permittivity and Born charges with their ground state (2 atoms, 7×7×7 k-mesh, further k-points of its own for the field's response): 13 s on 4 vCPUs (AMD EPYC).", "pydefect, finite-size charge corrections, 44 runs: 1 to 4 s each on 4 vCPUs, summing to 1.7 min.", "Its runs, timed or not, include those on the perfect crystal, and the semilocal search for the defect's structures."]}}